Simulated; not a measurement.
{"material": "amorphous Ge₄₀Si₂₃S₃₇", "family": "infrared chalcogenide glasses", "design": {"base": "Ge", "second": "S", "second_percent": 37, "third": "Si", "third_percent": 23, "fourth": null, "fourth_percent": 0}, "nominal_atomic_percent": {"Ge": 40.0, "S": 37.0, "Si": 23.0}, "method": "One cell of this glass, which learned potentials quenched from the melt and DFT then relaxed. One cell's values scatter about the glass's. The melts were cooled under a load, which was chosen to bring six trial glasses near their measured densities. So fast a quench leaves more disorder than a real glass has, and the composition may really crystallise or unmix. VASP then calculated the cells in r²SCAN+rVV10 at one k-point, without spin. A cell counts as relaxed if no force is over 0.15 eV/Å. A learned potential proposes how the ions follow a strain or a field, and directions in which it slides are pinned. That can leave one cell's modulus a fifth too high. The moduli are Voigt's averages, an upper bound. Neighbours are counted within 0.4 Å of the sum of their covalent radii but not across four-membered rings, and their means are over the atoms. The mean bond length averages each kind of bond's median. The formation energy is from the elements' crystals and molecules, whose runs had their own cutoff and k-meshes, with no correction. The electrons' responses are plain r²SCAN's. The spectrum is of independent electrons on a finer mesh, with the empty bands raised by HSE06's shift. Tauc's line is fitted where α is 100,000 to 400,000 per cm. The index is at 1550 nm, from that spectrum alone. The index leaves out the defects' absorption, below the Tauc gap or under 0.25 eV in r²SCAN. A nearly gapless cell's index can be a fifth from the others'.", "check_against_measurements": {"summary": "Against measurements on chalcogenide films and glasses, this method's mean error, and its root-mean-square error in a change, were: density 3% low and 4% (32 cases, and 1 with no value); Young's modulus 14% low and 20% (32 cases); index 7% high and 11% (18 cases); dielectric constant κ 4% high and 24% (8 cases, and 2 with no value); Tauc gap 22% low and 29% (27 cases). Over amorphous materials of all sorts, they were 1% high and 2% for 50 bond lengths, and 1% high and 13% for 53 coordination numbers. Between like materials the Tauc gap did no better than predicting no change. There were too few cases to judge dielectric constant κ. No formation energy or thermal conductivity was compared.", "properties": {"density": {"bar": "met", "least_change_taken_as_resolved": "10%"}, "Young's modulus": {"bar": "missed, with an error in a change of 20%, against a bar of 13% and 44% for predicting no change", "least_change_taken_as_resolved": "22%"}, "refractive index": {"bar": "missed, with an error in a change of 11%, against a bar of 3.5% and 22% for predicting no change", "least_change_taken_as_resolved": "13%"}, "mean bond length": {"bar": "missed, with an error in a change of 2.7% among films, against a bar of 2% and 22% for predicting no change", "least_change_taken_as_resolved": "4%"}, "mean coordination number": {"bar": "missed, with an error in a change of 13% (15% among films), against a bar of 10% and 69% for predicting no change", "least_change_taken_as_resolved": "17%"}}, "failed": {"Tauc gap, between like materials": "an error in a change of 29%, against a bar of 9% and 24% for predicting no change"}}, "atoms_in_the_cell": {"Ge": 40, "S": 37, "Si": 23}, "density_g_per_cm3": 3.333, "youngs_modulus_gpa": 51.233, "mean_coordination": 3.2, "mean_bond_length_angstrom": 2.335, "formation_energy_ev_per_atom": -0.178, "bulk_modulus_gpa": 31.904, "shear_modulus_gpa": 20.786, "failures": [], "structure_from_the_learned_potential": {"cubic_cell_side_angstrom": 13.308, "positions_angstrom": {"Ge": [[9.865, 12.169, 11.253], [3.37, 1.546, 9.165], [7.933, 11.387, 7.764], [9.435, 1.03, 12.203], [8.481, 2.671, 2.27], [8.319, 3.374, 6.879], [9.026, 2.336, 4.721], [11.123, 2.577, 11.307], [11.948, 2.663, 7.66], [11.364, 1.829, 5.387], [2.665, 3.911, 8.616], [12.709, 9.47, 11.834], [1.417, 0.822, 10.488], [6.387, 1.703, 1.228], [1.615, 2.315, 12.398], [3.882, 4.103, 6.453], [10.009, 1.023, 1.25], [4.653, 3.477, 1.247], [0.017, 2.144, 3.97], [2.938, 5.186, 4.442], [2.478, 8.323, 2.407], [11.43, 12.374, 9.459], [12.846, 5.983, 8.513], [13.089, 7.069, 12.161], [3.687, 3.626, 12.246], [1.661, 10.313, 12.529], [6.018, 13.104, 2.843], [6.917, 1.081, 12.066], [12.442, 1.276, 9.603], [7.371, 4.296, 12.135], [10.434, 11.588, 7.396], [3.138, 5.384, 10.645], [4.602, 0.717, 7.116], [12.766, 3.297, 13.172], [5.169, 2.347, 10.731], [11.375, 12.67, 5.402], [13.109, 10.696, 9.755], [0.792, 4.432, 3.337], [12.19, 1.876, 1.784], [0.572, 12.919, 4.875]], "S": [[0.499, 4.132, 7.506], [6.541, 4.219, 4.217], [5.572, 9.756, 5.135], [6.425, 6.351, 11.775], [3.779, 2.076, 5.537], [9.672, 4.065, 10.32], [3.288, 11.301, 9.116], [6.233, 12.332, 11.165], [8.188, 4.889, 1.059], [12.786, 5.933, 4.466], [3.323, 8.763, 12.278], [2.205, 5.834, 0.675], [3.913, 12.205, 5.981], [10.812, 6.157, 7.644], [6.129, 3.978, 9.306], [5.151, 7.369, 8.502], [2.998, 10.623, 2.939], [10.899, 10.812, 1.449], [11.191, 9.399, 7.085], [9.989, 6.921, 12.271], [10.295, 7.018, 2.709], [7.813, 9.158, 10.596], [1.281, 10.205, 6.247], [8.098, 7.668, 6.594], [5.586, 7.15, 2.837], [3.82, 12.858, 0.326], [3.005, 2.322, 2.38], [0.1, 8.729, 2.368], [0.947, 0.116, 7.218], [2.874, 7.461, 4.912], [12.818, 5.393, 10.627], [8.211, 1.504, 8.156], [0.909, 7.597, 7.953], [7.362, 11.785, 1.388], [8.97, 9.965, 4.507], [0.768, 12.958, 1.52], [7.835, 8.457, 0.836]], "Si": [[2.322, 0.984, 0.87], [9.364, 12.075, 4.283], [7.535, 9.665, 6.052], [0.076, 5.483, 0.878], [2.303, 11.788, 7.264], [8.976, 8.842, 12.362], [7.868, 11.3, 10.251], [6.242, 4.494, 6.362], [10.163, 4.206, 8.232], [7.023, 0.172, 6.946], [4.945, 5.104, 3.08], [5.041, 7.719, 4.848], [1.744, 11.728, 10.566], [2.357, 11.489, 1.17], [6.178, 6.772, 6.704], [13.194, 9.497, 7.74], [9.183, 6.811, 0.928], [7.67, 0.317, 4.68], [5.33, 5.842, 10.008], [12.45, 6.857, 2.593], [2.152, 6.994, 12.115], [9.339, 12.186, 2.001], [10.661, 10.436, 12.674]]}}, "structure_relaxed_by_dft": {"cubic_cell_side_angstrom": 13.314, "positions_angstrom": {"Ge": [[9.888, 12.194, 11.228], [3.431, 1.527, 9.205], [7.957, 11.413, 7.743], [9.463, 1.039, 12.209], [8.455, 2.591, 2.29], [8.341, 3.434, 6.871], [9.054, 2.369, 4.742], [11.152, 2.582, 11.328], [11.937, 2.677, 7.623], [11.369, 1.791, 5.335], [2.673, 3.876, 8.634], [12.637, 9.447, 11.781], [1.41, 0.853, 10.46], [6.359, 1.701, 1.277], [1.587, 2.342, 12.388], [3.873, 4.092, 6.472], [10.038, 1.015, 1.274], [4.623, 3.473, 1.269], [0.116, 2.097, 4.054], [2.903, 5.159, 4.464], [2.382, 8.314, 2.457], [11.437, 12.432, 9.421], [12.872, 5.992, 8.54], [13.078, 7.05, 12.137], [3.66, 3.649, 12.277], [1.552, 10.316, 12.545], [6.02, 13.074, 2.88], [6.937, 1.073, 12.119], [12.449, 1.332, 9.589], [7.333, 4.322, 12.19], [10.486, 11.647, 7.329], [3.129, 5.388, 10.643], [4.686, 0.737, 7.179], [12.758, 3.283, 13.23], [5.157, 2.344, 10.818], [11.516, 12.648, 5.313], [13.093, 10.731, 9.745], [0.785, 4.401, 3.287], [12.278, 1.791, 1.851], [0.776, 12.907, 4.823]], "S": [[0.518, 4.14, 7.499], [6.536, 4.2, 4.192], [5.613, 9.747, 5.019], [6.41, 6.368, 11.739], [3.819, 2.043, 5.566], [9.699, 4.087, 10.352], [3.295, 11.337, 9.229], [6.26, 12.354, 11.139], [8.231, 4.907, 1.037], [12.63, 5.762, 4.432], [3.266, 8.815, 12.232], [2.159, 5.891, 0.674], [4.083, 12.141, 6.151], [10.825, 6.209, 7.711], [6.123, 3.91, 9.342], [5.068, 7.277, 8.444], [2.866, 10.653, 2.961], [10.918, 10.829, 1.422], [11.235, 9.431, 7.072], [9.993, 6.958, 12.273], [10.216, 7.195, 2.678], [7.873, 9.173, 10.508], [1.382, 10.184, 6.319], [8.087, 7.715, 6.628], [5.568, 7.106, 2.801], [3.741, 12.806, 0.289], [2.986, 2.253, 2.386], [0.029, 8.666, 2.529], [1.047, 0.111, 7.226], [2.886, 7.45, 4.947], [12.881, 5.325, 10.629], [8.312, 1.541, 8.159], [0.941, 7.632, 8.076], [7.364, 11.774, 1.392], [9.002, 10.007, 4.505], [0.669, 13.009, 1.441], [7.756, 8.469, 0.743]], "Si": [[2.288, 0.983, 0.837], [9.435, 12.11, 4.283], [7.543, 9.704, 6.016], [0.019, 5.506, 0.861], [2.375, 11.791, 7.333], [8.953, 8.859, 12.328], [7.895, 11.319, 10.22], [6.238, 4.507, 6.314], [10.18, 4.246, 8.267], [7.105, 0.229, 6.962], [4.905, 5.086, 3.109], [5.051, 7.711, 4.812], [1.696, 11.77, 10.599], [2.27, 11.485, 1.178], [6.186, 6.778, 6.673], [13.23, 9.513, 7.75], [9.134, 6.856, 0.904], [7.732, 0.352, 4.681], [5.336, 5.791, 9.985], [12.338, 6.79, 2.606], [2.128, 7.031, 12.089], [9.334, 12.178, 2.001], [10.629, 10.457, 12.666]]}}, "run_times": ["melt and quench on a learned NEP in LAMMPS, and an anneal on PET-MAD-S 1.6, 6 runs (100 atoms): 1,095 to 1,325 s each on 4 vCPUs (AMD EPYC).", "r²SCAN+rVV10 relaxation in VASP, 6 runs (100 atoms): 246 to 749 s each on 16 vCPUs (AMD EPYC, Intel Xeon).", "r²SCAN response to a field in VASP, 4 runs (100 atoms): 1,038 to 2,689 s each on 16 vCPUs (AMD EPYC, Intel Xeon).", "r²SCAN+rVV10 force constants in VASP, 4 runs (100 atoms): 375 to 799 s each on 16 vCPUs (AMD EPYC, Intel Xeon).", "r²SCAN+rVV10 elastic constants in VASP, 6 runs (100 atoms): 681 to 1,419 s each on 16 vCPUs (AMD EPYC).", "HSE06 levels in VASP, 4 runs (100 atoms): 96 to 146 s each on 16 vCPUs (AMD EPYC, Intel Xeon).", "r²SCAN optical spectrum in VASP, 4 runs (100 atoms): 305 to 348 s each on 16 vCPUs (Intel Xeon)."]}